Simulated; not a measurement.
{"series": "the passivants of one O vacancy (at O124, a vacancy of O) in a stack of amorphous Al₂O₃ on amorphous SiO₂, by the passivant", "what_changes": "the passivant", "about": "These values are gathered from the members' own records, and the series may have further members that aren't given here. A pair of members is compared in the methods that have both. The methods disagree on it if two put it in opposite orders, each by more than any stated margin, and it's otherwise too close to tell if one is within that margin. Signs are counted likewise. A percentage is null where the mean size is within the margin. Agreement between methods doesn't show that they're right.", "quantities": [{"quantity": "the binding energy against the free atoms or radicals, in eV, with the Fermi level at mid-gap in amorphous Al₂O₃", "methods_and_checks": ["Plane-wave PAW DFT, with waves that fade out about a cutoff of 510 eV and end at 561, the one k-point (¼, ¼, ¼) and 0.01 eV of Gaussian smearing. The meta-GGA r²SCAN and the screened hybrid HSE06 each relaxed all the atoms, at a fixed lattice. The learned potential PET-MAD proposed the forms. Each defect is in its lowest held charge, and a group such as OH is whole unless a note says otherwise. A layer's band edges are calculated apart, in the same functional on a k-mesh, and lined up by the potential at its inner atoms. They are the bulk material's, and lack a thin layer's confinement, though a monolayer's are those of the lone sheet. A crystal's have r²SCAN's shift from spin–orbit coupling, which nothing else has, and a glass's lie in the tails of its bands. Against 10 measured activation energies of H₂'s reaction with dangling bonds and of the H's loss, with zero-point terms, HSE06 was 0.35 eV off on average (16% of their size). That missed our marks, but beat predicting no change between like cases. The others' mean misses were: HISS 0.36 eV (17%), r²SCAN 0.39 eV (18%). At the Si and Ge of a channel, its barriers counted from H₂ in the gas were on average 0.33 eV too low (21%), and its energies to free an H atom 0.48 eV too high (18%). Some of the measured barriers count from H₂ dissolved in the oxide, which could move that first error by 0.1 eV (6%) either way. Those are all in Si, SiGe, SiC or SiO₂, and no other material's, passivant's or step's energy was checked. r²SCAN's anharmonic X–H stretches were on average 2.6% from 12 measured ones, some of them on free surfaces. That failed our check, as it did no better between like cases than predicting no change. Against 10 measured levels of dangling bonds at Si and SiC under SiO₂, HSE06 was 0.58 eV off on average (28% of the gap). That failed our check, as it did no better between like cases than predicting no change. On Si its +1/0 levels were on average 0.31 eV too low (28%), and its 0/−1 levels 0.13 eV too high (12%). On SiC those of a C adatom over a second-layer C, which may not be the measured centre, were 2.01 eV too high (62%). Against 46 measured levels of main-group defects in bulk crystals, placed in the middle of such stacks' channels, HSE06 gave a value for 43, and was 0.13 eV off on average (7% of the gap). That missed our marks, but beat predicting no change between like cases. Against 24 measured levels of transition metals placed likewise, HSE06 was 0.18 eV off on average (13% of the gap). That passed our check. Against 9 measured levels in insulators, which are less surely assigned, HSE06 gave a value for 7, and was 0.54 eV off on average (8% of the insulator's calculated gap), mostly too low. That missed our marks, but beat predicting no change between like cases. Against 36 measured valence offsets at insulators, HSE06 was 0.73 eV off on average (36% of their size), mostly too low. That missed our marks, but beat predicting no change between like cases. HSE06's isotropic hyperfine couplings were a median of 22% from 9 measured ones. That missed our marks, but beat predicting no change between like cases."], "members": [{"member": "2 F", "note": "With the passivant: In HSE06 these atoms have left their sites in the clean stack, by up to 2.5 Å: in charge +2, +1 and 0, O218. The energies and levels of such a charge include that rearrangement. With the passivant: In HSE06's charge +2 the stack's own anions have bonded to each other (O73–O218), which takes two holes. A level that makes such a bond may be the stack's own, and the search reaches it beside only some defects.", "HSE06": 10.71, "HISS": 10.77, "r²SCAN": 11.33}, {"member": "2 H", "note": "At mid-gap HSE06 has the charge 0 when bare, and +2 with the passivant. In HSE06's charge +4 the passivant has left the vacancy's neighbours, and bonds only to O121 and O171. That charge's energies and levels are those of the open vacancy with the passivant beside it. With the passivant: In HSE06's charge +4 the stack has rebonded well beyond the defect, and an atom over 5 Å away has moved by over 1 Å. Its energy and levels include that rearrangement. With the passivant: In HSE06 the far atoms' potential fits the model of charge +4 poorly, so its correction is less sure.", "HSE06": 5.86, "HISS": 5.98, "r²SCAN": 5.24}, {"member": "F", "note": "At mid-gap HSE06 has the charge 0 when bare, and +1 with the passivant. With the passivant: In HSE06 these atoms have left their sites in the clean stack, by up to 1.9 Å: in charge −1, O57. The energies and levels of such a charge include that rearrangement.", "HSE06": 6.38, "HISS": 6.5, "r²SCAN": 6.24}, {"member": "H", "note": "At mid-gap HSE06 has the charge 0 when bare, and +1 with the passivant. In HSE06's charge +3 the passivant has left the vacancy's neighbours, and bonds only to O121. That charge's energies and levels are those of the open vacancy with the passivant beside it.", "HSE06": 3.78, "r²SCAN": 3.49}]}, {"quantity": "the energy that passivation takes up, in eV, with atoms exchanged with their elements and the Fermi level at mid-gap in amorphous Al₂O₃", "methods_and_checks": ["Plane-wave PAW DFT, with waves that fade out about a cutoff of 510 eV and end at 561, the one k-point (¼, ¼, ¼) and 0.01 eV of Gaussian smearing. The meta-GGA r²SCAN and the screened hybrid HSE06 each relaxed all the atoms, at a fixed lattice. The learned potential PET-MAD proposed the forms. Each defect is in its lowest held charge, and a group such as OH is whole unless a note says otherwise. A layer's band edges are calculated apart, in the same functional on a k-mesh, and lined up by the potential at its inner atoms. They are the bulk material's, and lack a thin layer's confinement, though a monolayer's are those of the lone sheet. A crystal's have r²SCAN's shift from spin–orbit coupling, which nothing else has, and a glass's lie in the tails of its bands. Against 10 measured activation energies of H₂'s reaction with dangling bonds and of the H's loss, with zero-point terms, HSE06 was 0.35 eV off on average (16% of their size). That missed our marks, but beat predicting no change between like cases. The others' mean misses were: HISS 0.36 eV (17%), r²SCAN 0.39 eV (18%). At the Si and Ge of a channel, its barriers counted from H₂ in the gas were on average 0.33 eV too low (21%), and its energies to free an H atom 0.48 eV too high (18%). Some of the measured barriers count from H₂ dissolved in the oxide, which could move that first error by 0.1 eV (6%) either way. Those are all in Si, SiGe, SiC or SiO₂, and no other material's, passivant's or step's energy was checked. r²SCAN's anharmonic X–H stretches were on average 2.6% from 12 measured ones, some of them on free surfaces. That failed our check, as it did no better between like cases than predicting no change. Against 10 measured levels of dangling bonds at Si and SiC under SiO₂, HSE06 was 0.58 eV off on average (28% of the gap). That failed our check, as it did no better between like cases than predicting no change. On Si its +1/0 levels were on average 0.31 eV too low (28%), and its 0/−1 levels 0.13 eV too high (12%). On SiC those of a C adatom over a second-layer C, which may not be the measured centre, were 2.01 eV too high (62%). Against 46 measured levels of main-group defects in bulk crystals, placed in the middle of such stacks' channels, HSE06 gave a value for 43, and was 0.13 eV off on average (7% of the gap). That missed our marks, but beat predicting no change between like cases. Against 24 measured levels of transition metals placed likewise, HSE06 was 0.18 eV off on average (13% of the gap). That passed our check. Against 9 measured levels in insulators, which are less surely assigned, HSE06 gave a value for 7, and was 0.54 eV off on average (8% of the insulator's calculated gap), mostly too low. That missed our marks, but beat predicting no change between like cases. Against 36 measured valence offsets at insulators, HSE06 was 0.73 eV off on average (36% of their size), mostly too low. That missed our marks, but beat predicting no change between like cases. HSE06's isotropic hyperfine couplings were a median of 22% from 9 measured ones. That missed our marks, but beat predicting no change between like cases."], "members": [{"member": "2 F", "note": "With the passivant: In HSE06 these atoms have left their sites in the clean stack, by up to 2.5 Å: in charge +2, +1 and 0, O218. The energies and levels of such a charge include that rearrangement. With the passivant: In HSE06's charge +2 the stack's own anions have bonded to each other (O73–O218), which takes two holes. A level that makes such a bond may be the stack's own, and the search reaches it beside only some defects.", "HSE06": -9.16, "HISS": -9.47, "r²SCAN": -9.62}, {"member": "2 H", "note": "At mid-gap HSE06 has the charge 0 when bare, and +2 with the passivant. In HSE06's charge +4 the passivant has left the vacancy's neighbours, and bonds only to O121 and O171. That charge's energies and levels are those of the open vacancy with the passivant beside it. With the passivant: In HSE06's charge +4 the stack has rebonded well beyond the defect, and an atom over 5 Å away has moved by over 1 Å. Its energy and levels include that rearrangement. With the passivant: In HSE06 the far atoms' potential fits the model of charge +4 poorly, so its correction is less sure."}, {"member": "F", "note": "At mid-gap HSE06 has the charge 0 when bare, and +1 with the passivant. With the passivant: In HSE06 these atoms have left their sites in the clean stack, by up to 1.9 Å: in charge −1, O57. The energies and levels of such a charge include that rearrangement.", "HSE06": -5.6, "HISS": -5.86, "r²SCAN": -5.38}, {"member": "H", "note": "At mid-gap HSE06 has the charge 0 when bare, and +1 with the passivant. In HSE06's charge +3 the passivant has left the vacancy's neighbours, and bonds only to O121. That charge's energies and levels are those of the open vacancy with the passivant beside it.", "HSE06": -1.52, "r²SCAN": -1.16}]}, {"quantity": "the level +2/+1 with the passivant, in eV over the valence edge of amorphous Al₂O₃"}, {"quantity": "the level +1/0 with the passivant, in eV over the valence edge of amorphous Al₂O₃"}, {"quantity": "the level +1/−1 with the passivant, in eV over the valence edge of amorphous Al₂O₃"}, {"quantity": "the level 0/−1 with the passivant, in eV over the valence edge of amorphous Al₂O₃"}]}